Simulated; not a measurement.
{"formula": "SrPtCuGa2", "space_group": "P4/nmm", "property": "surface energy and work function", "of": {"face": "(1 0 0)", "termination": "SrPtCuGa2, with SrPtCuGa2 at 2.21 Å beneath it as cut"}, "method": {"name": "r²SCAN on a slab", "program": "dft", "known_error": "In our r²SCAN tests, work functions were 0.2 eV too low on average and up to 0.7 (37 faces of 16 crystals), and five elements' mean surface energies within 21% of measurement; compounds' are untested."}, "notes": ["The surface stress is rough: in our test on one face of a metal, it went from 0.8 to 1.9 N/m with the mesh and the thickness.", "The cut breaks 13.7 Sr–Ga (3.35 to 3.39 Å), 9.2 Sr–Pt (3.36 Å), 4.6 Cu–Ga (2.47 Å), 4.6 Ga–Ga (3.13 Å), 4.6 Pt–Ga (2.57 Å) and 4.6 Sr–Cu (3.28 Å) bonds per nm², for the two new faces together.", "The slab is bare and stoichiometric. A learned potential (PET-OMat) chose its cut and starting positions, from which r²SCAN relaxed it. A reconstruction may have been missed, and no other thickness was tried.", "The values leave out spin–orbit coupling."], "structure": {"origin_choice": 2, "cell": {"a": 4.428, "c": 9.862}, "sites": [["Sr", "2c", 0.25, 0.25, 0.2447], ["Pt", "2c", 0.25, 0.25, 0.6319], ["Cu", "2a", 0.75, 0.25, 0], ["Ga", "2b", 0.75, 0.25, 0.5], ["Ga", "2c", 0.25, 0.25, 0.8879]], "relaxed_in": "r²SCAN", "starting_structure": "a calculated one from the Open Quantum Materials Database", "slab": {"atoms": 30, "thickness_A": 13.3, "surface_cell": {"a": 4.43, "b": 9.86, "gamma": 90.0}}}, "values": {"surface_energy_J_per_m2": 1.03, "work_function_eV": 3.72, "tensile_surface_stress_averaged_over_directions_N_per_m": 0.9, "outer_atoms_move_out_from_slab_middle_A": {"Sr": -0.06, "Pt": -0.12, "Cu": -0.25, "Ga": {"least": -0.05, "greatest": 0.19}}}, "ground_state": {"method": "r²SCAN", "program": "dft", "energy_above_hull_meV_per_atom": 17, "magnetic_order": "none"}, "run_times": {"this_property": ["The learned potential PET-OMat, first guess at the structure, which DFT may not use (10 atoms): 11 s on 4 vCPUs (AMD EPYC).", "The learned potential PET-OMat, screening and relaxations of candidate slabs, 3 runs (at most 112 atoms): from 48 s (1 face) to 5.9 min (13 faces) on 16 vCPUs (AMD EPYC), summing to 7.5 min.", "r²SCAN relaxation in a fixed cell, 4 runs (cell with vacuum): from 32 s (30 atoms, 36 k-points, 5 steps) to 3.3 min (40 atoms, 45 k-points, 5 steps) on 16 vCPUs, summing to 6.2 min.", "r²SCAN single point, 8 runs: from 16 s (10 atoms, 1,170 k-points) to 1.9 min (40 atoms, 52 k-points, cell with vacuum) on 16 vCPUs, summing to 6.2 min.", "Together these used 5.3 vCPU-hours.", "These runs were for 4 cuts of its faces together."]}}